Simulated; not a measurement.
{"material": "amorphous Si₇₄N₁₇H₉ at 2.413 g/cm³", "family": "covalent amorphous films", "design": {"base": "Si", "second": "H", "second_percent": 9, "third": "N", "third_percent": 17, "fourth": null, "fourth_percent": 0, "packing": 99}, "nominal_atomic_percent": {"H": 9.0, "N": 17.0, "Si": 74.0}, "method": "One cell of this glass, which learned potentials quenched from the melt and DFT then relaxed. One cell's values scatter about the glass's. Springs hindered gas molecules from forming while it was hot, and where there is Si they also hinder any O from bonding to C or H. The density is an input. So fast a quench leaves far more dangling bonds than a real film has, and the composition may really crystallise or unmix. VASP then calculated the cells in r²SCAN+rVV10 at one k-point, without spin. A cell counts as relaxed if no force is over 0.15 eV/Å. A learned potential proposes how the ions follow a strain or a field, and directions in which it slides are pinned. That can leave one cell's modulus a fifth too high. The moduli are Voigt's averages, an upper bound. Neighbours are counted within 0.4 Å of the sum of their covalent radii but not across four-membered rings, and their means are over the atoms other than hydrogen. The mean bond length averages each kind of bond's median, and leaves out bonds to hydrogen. The formation energy is from the elements' crystals and molecules, whose runs had their own cutoff and k-meshes, with no correction. The electrons' responses are plain r²SCAN's. The spectrum is of independent electrons on a finer mesh, with the empty bands raised by HSE06's shift. The index is at 633 nm, from ε∞ in a finite field, with that spectrum's dispersion. A defect's absorption can pull a cell's index below √ε∞.", "check_against_measurements": {"summary": "Against measurements on deposited films, at their measured densities, this method's mean error, and its root-mean-square error in a change, were: Young's modulus 15% high and 31% (9 cases, and 4 with no value); index 31% high and 76% (10 cases, and 7 with no value); dielectric constant κ 4% low and 23% (13 cases, and 1 with no value). Over amorphous materials of all sorts, they were 1% high and 2% for 50 bond lengths, and 1% high and 13% for 53 coordination numbers. The index did no better than predicting no change. No formation energy or thermal conductivity was compared.", "properties": {"Young's modulus": {"bar": "missed, with an error in a change of 31%, against a bar of 22% and 143% for predicting no change", "least_change_taken_as_resolved": "37%"}, "dielectric constant κ": {"bar": "missed, with an error in a change of 23%, against a bar of 15% and 40% for predicting no change", "least_change_taken_as_resolved": "27%"}, "mean bond length": {"bar": "missed, with an error in a change of 2.7% among films, against a bar of 2% and 22% for predicting no change", "least_change_taken_as_resolved": "4%"}, "mean coordination number": {"bar": "missed, with an error in a change of 13% (15% among films), against a bar of 10% and 69% for predicting no change", "least_change_taken_as_resolved": "17%"}}, "failed": {"refractive index": "an error in a change of 76%, against a bar of 3.5% and 18% for predicting no change"}}, "atoms_in_the_cell": {"H": 10, "N": 18, "Si": 80}, "density_g_per_cm3": 2.413, "youngs_modulus_gpa": 122.482, "mean_coordination": 3.776, "mean_bond_length_angstrom": 2.17, "formation_energy_ev_per_atom": -0.075, "pressure_gpa": 0.756, "bulk_modulus_gpa": 83.967, "shear_modulus_gpa": 48.724, "failures": [], "structure_from_the_learned_potential": {"cubic_cell_side_angstrom": 11.997, "positions_angstrom": {"H": [[7.28, 5.068, 3.328], [9.19, 7.445, 5.772], [0.622, 10.472, 7.49], [2.167, 11.698, 4.986], [10.663, 10.258, 4.5], [6.016, 1.436, 9.352], [1.091, 9.59, 3.735], [9.549, 8.232, 9.088], [11.727, 3.999, 9.874], [0.192, 1.025, 4.842]], "N": [[0.656, 1.826, 11.005], [0.939, 11.341, 9.805], [3.161, 1.031, 10.102], [4.356, 0.933, 5.639], [2.149, 11.994, 0.56], [2.432, 0.405, 7.542], [10.505, 5.616, 1.558], [9.353, 7.563, 3.212], [1.525, 2.747, 8.532], [2.033, 4.284, 10.887], [11.557, 7.871, 4.905], [3.305, 10.041, 6.511], [3.75, 2.164, 0.564], [4.688, 3.316, 10.678], [4.198, 2.642, 7.995], [11.774, 0.892, 7.417], [4.0, 0.229, 2.811], [11.876, 8.102, 2.094]], "Si": [[7.982, 8.616, 2.962], [10.341, 7.307, 1.814], [11.763, 2.476, 2.129], [7.408, 10.194, 5.96], [2.958, 1.155, 1.691], [11.925, 9.822, 1.666], [4.501, 1.591, 11.085], [4.016, 10.492, 2.48], [3.561, 8.805, 11.984], [6.484, 8.369, 4.681], [6.61, 4.345, 2.2], [2.138, 10.318, 1.11], [0.676, 8.152, 3.631], [9.645, 3.341, 11.559], [1.725, 0.472, 10.919], [5.028, 1.051, 3.988], [11.037, 1.175, 3.911], [5.15, 2.228, 6.606], [2.173, 6.521, 7.321], [5.454, 9.976, 0.676], [9.669, 9.723, 8.972], [10.229, 4.158, 2.48], [2.669, 5.209, 1.534], [11.799, 8.782, 6.36], [6.24, 11.816, 11.496], [10.884, 5.259, 11.89], [9.385, 6.416, 10.53], [6.343, 8.08, 9.686], [0.333, 2.568, 7.275], [8.346, 2.944, 1.468], [9.264, 8.251, 11.967], [0.037, 7.147, 8.029], [8.39, 11.002, 2.684], [3.117, 11.76, 6.113], [2.902, 1.706, 8.53], [4.447, 8.411, 3.498], [7.993, 0.576, 0.927], [3.429, 8.219, 9.762], [1.979, 3.122, 2.863], [4.294, 9.454, 7.836], [4.947, 4.364, 5.392], [3.85, 6.082, 8.836], [1.217, 5.697, 11.62], [2.718, 5.192, 5.524], [7.062, 6.017, 10.527], [9.074, 1.47, 5.256], [7.062, 4.376, 8.862], [8.868, 3.004, 9.44], [11.912, 9.896, 10.059], [10.025, 5.999, 8.298], [11.233, 1.705, 11.988], [4.167, 7.067, 1.507], [0.966, 3.231, 10.072], [9.775, 10.113, 6.701], [2.647, 7.259, 4.398], [10.742, 4.743, 4.646], [7.37, 10.257, 9.826], [0.913, 11.767, 8.102], [4.768, 3.342, 3.319], [2.187, 8.72, 6.203], [10.547, 10.14, 11.844], [6.685, 1.013, 8.076], [7.285, 0.058, 4.453], [10.089, 7.026, 4.677], [0.979, 3.698, 5.081], [6.208, 10.769, 7.896], [6.317, 6.336, 5.823], [10.655, 11.035, 3.218], [4.814, 3.895, 9.059], [10.116, 0.402, 7.108], [7.111, 8.281, 0.889], [6.186, 6.136, 0.696], [1.067, 7.781, 10.06], [9.632, 0.175, 11.323], [3.439, 3.769, 11.849], [8.841, 0.743, 9.046], [10.425, 3.749, 7.907], [5.362, 7.402, 7.656], [8.046, 5.416, 7.025], [9.177, 3.687, 5.957]]}}, "structure_relaxed_by_dft": {"cubic_cell_side_angstrom": 11.997, "positions_angstrom": {"H": [[7.314, 5.161, 3.298], [9.221, 7.412, 5.796], [0.662, 10.447, 7.452], [2.169, 11.74, 4.974], [10.599, 10.251, 4.525], [6.039, 1.448, 9.388], [1.189, 9.56, 3.715], [9.413, 8.154, 8.903], [11.712, 4.001, 9.872], [0.183, 1.047, 4.842]], "N": [[0.655, 1.811, 11.019], [0.92, 11.314, 9.8], [3.156, 1.025, 10.119], [4.368, 0.977, 5.639], [2.153, 11.991, 0.572], [2.452, 0.408, 7.546], [10.48, 5.629, 1.563], [9.343, 7.564, 3.217], [1.511, 2.728, 8.553], [2.023, 4.26, 10.948], [11.562, 7.896, 4.866], [3.309, 10.052, 6.492], [3.751, 2.147, 0.586], [4.663, 3.3, 10.689], [4.187, 2.672, 8.026], [11.785, 0.873, 7.397], [4.014, 0.212, 2.823], [11.862, 8.115, 2.079]], "Si": [[7.972, 8.611, 2.969], [10.321, 7.319, 1.808], [11.74, 2.497, 2.132], [7.397, 10.211, 5.951], [2.945, 1.16, 1.721], [11.92, 9.843, 1.681], [4.495, 1.578, 11.105], [4.036, 10.48, 2.452], [3.545, 8.809, 11.919], [6.489, 8.359, 4.701], [6.658, 4.394, 2.182], [2.138, 10.312, 1.105], [0.714, 8.133, 3.609], [9.671, 3.317, 11.568], [1.72, 0.454, 10.928], [5.047, 1.067, 3.975], [11.023, 1.169, 3.909], [5.137, 2.267, 6.632], [2.217, 6.541, 7.32], [5.46, 9.967, 0.638], [9.62, 9.645, 8.917], [10.226, 4.175, 2.494], [2.657, 5.212, 1.59], [11.812, 8.755, 6.357], [6.241, 11.847, 11.509], [10.887, 5.228, 11.903], [9.477, 6.435, 10.538], [6.58, 8.041, 9.61], [0.334, 2.557, 7.285], [8.363, 2.962, 1.48], [9.259, 8.268, 11.943], [0.035, 7.084, 7.991], [8.361, 10.99, 2.682], [3.127, 11.782, 6.102], [2.9, 1.708, 8.548], [4.474, 8.407, 3.478], [7.995, 0.595, 0.958], [3.168, 8.27, 9.715], [1.949, 3.093, 2.873], [4.263, 9.475, 7.857], [4.968, 4.377, 5.373], [3.865, 6.136, 8.896], [1.205, 5.68, 11.681], [2.737, 5.192, 5.535], [7.171, 5.974, 10.538], [9.068, 1.467, 5.261], [7.068, 4.354, 8.856], [8.871, 2.994, 9.456], [11.823, 9.9, 10.068], [10.024, 5.962, 8.296], [11.241, 1.682, 0.019], [4.162, 7.069, 1.449], [0.956, 3.224, 10.093], [9.769, 10.122, 6.672], [2.676, 7.238, 4.359], [10.764, 4.739, 4.664], [7.386, 10.315, 9.804], [0.931, 11.746, 8.083], [4.851, 3.36, 3.29], [2.201, 8.715, 6.159], [10.512, 10.166, 11.878], [6.681, 1.037, 8.093], [7.285, 0.068, 4.449], [10.105, 7.022, 4.672], [0.977, 3.699, 5.095], [6.186, 10.797, 7.884], [6.316, 6.344, 5.876], [10.628, 11.02, 3.239], [4.808, 3.925, 9.098], [10.115, 0.389, 7.111], [7.124, 8.293, 0.887], [6.177, 6.146, 0.654], [0.903, 7.756, 10.076], [9.634, 0.192, 11.365], [3.452, 3.762, 11.897], [8.876, 0.728, 9.074], [10.408, 3.713, 7.889], [5.368, 7.435, 7.692], [8.059, 5.407, 7.03], [9.159, 3.685, 5.934]]}}, "run_times": ["melt and quenches on learned NEPs in LAMMPS, and an anneal on PET-MAD-S 1.6, 6 runs (107 to 108 atoms): 4,095 to 4,247 s each on 4 vCPUs (AMD EPYC).", "r²SCAN+rVV10 relaxation in VASP, 6 runs (107 to 108 atoms): 422 to 1,215 s each on 16 vCPUs (AMD EPYC).", "r²SCAN response to a field in VASP, 3 runs (107 to 108 atoms): 2,079 to 2,727 s each on 16 vCPUs (AMD EPYC).", "r²SCAN+rVV10 force constants in VASP, 3 runs (107 to 108 atoms): 641 to 907 s each on 16 vCPUs (AMD EPYC).", "r²SCAN+rVV10 elastic constants in VASP, 6 runs (107 to 108 atoms): 747 to 1,265 s each on 16 vCPUs (AMD EPYC, Intel Xeon).", "HSE06 levels in VASP, 4 runs (107 to 108 atoms): 103 to 135 s each on 16 vCPUs (AMD EPYC).", "r²SCAN optical spectrum in VASP, 4 runs (107 to 108 atoms): 619 to 720 s each on 16 vCPUs (AMD EPYC).", "r²SCAN response to a field in VASP, with no result: 84 s on 16 vCPUs (AMD EPYC)."]}